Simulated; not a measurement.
{"formula": "BeSiAsP", "space_group": "Cc", "property": "surface energy and band edges", "of": {"face": "(0 1 0)", "termination": "SiAs, with BeP at 0.11 Å beneath it as cut"}, "method": {"name": "r²SCAN on a slab, with HSE06 for the band edges that are marked so", "program": "dft", "known_error": "In our tests on ten faces, ionisation energies were on average 0.4 eV off in HSE06 and 0.8 in r²SCAN, and up to 1.1 and 1.7 too low (MgO), and seven faces' affinities 0.3 and 0.4 eV off on average, and up to 0.9 and 1.2; the surface energy is untested."}, "notes": ["The band edges are the crystal's own, and leave out the face's states in the gap.", "The cut breaks 5.2 Be–As (2.26 Å) and 5.2 Si–P (2.26 Å) bonds per nm², for the two new faces together.", "The slab is bare and stoichiometric. A learned potential (PET-OMat) chose its cut and starting positions, from which r²SCAN relaxed it, with its middle held. A reconstruction may have been missed.", "The remaining notes are on the crystal's structure and ground state.", "The gap in r²SCAN is typically 20 to 30% too narrow, by our tests."], "values": {"surface_energy_J_per_m2": 1.09, "ionisation_energy_eV": 5.51, "electron_affinity_eV": 4.16, "ionisation_energy_hse06_eV": 5.74, "electron_affinity_hse06_eV": 4.03, "gap_at_face_eV": 0.72, "empty_surface_states_below_conduction_bottom_eV": 0.63, "tensile_surface_stress_averaged_over_directions_N_per_m": 0.7, "outer_atoms_move_out_from_slab_middle_A": {"Si": -0.43, "As": 0.12}}, "structure": {"cell": {"a": 7.39, "b": 7.39, "c": 6.372, "beta": 125.22}, "sites": [["Be", "4a", 0, 0.133, 0], ["Si", "4a", 0.0134, 0.3807, 0.4999], ["As", "4a", 0.1241, 0.1164, 0.7501], ["P", "4a", 0.1392, 0.3685, 0.2499]], "relaxed_in": "r²SCAN", "starting_structure": "a calculated one from the Open Quantum Materials Database", "slab": {"atoms": 40, "thickness_A": 18.5, "surface_cell": {"a": 6.37, "b": 6.4, "gamma": 109.3}}}, "ground_state": {"method": "r²SCAN", "program": "dft", "energy_above_hull_meV_per_atom": 4, "magnetic_order": "none"}, "notes_on_the_results": {"notes": ["Another cut of this face gives 1.1 J/m²."]}, "run_times": {"this_property": ["The learned potential PET-OMat, first guess at the structure, which DFT may not use (8 atoms): 8 s on 4 vCPUs (AMD EPYC).", "The learned potential PET-OMat, screening and relaxations of candidate slabs, 3 runs (at most 128 atoms): from 40 s (1 face) to 4.5 min (14 faces) on 16 vCPUs, summing to 6.4 min.", "r²SCAN relaxation in a fixed cell, 16 runs (cell with vacuum): from 13 s (24 atoms, 9 k-points, 6 steps) to 3.6 min (80 atoms, 28 k-points, 5 steps) on 16 vCPUs (AMD EPYC), summing to 15 min.", "r²SCAN single point, 10 runs: from 9 s (8 atoms, 80 k-points) to 35 s (24 atoms, 16 k-points, cell with vacuum) on 4 vCPUs (AMD EPYC), summing to 3.0 min.", "r²SCAN single point, 34 runs: from 10 s (16 atoms, 72 k-points) to 4.5 min (80 atoms, 55 k-points, cell with vacuum) on 16 vCPUs (AMD EPYC), summing to 34 min.", "r²SCAN single point with band energies, 5 runs (cell with vacuum): from 51 s (40 atoms, 16 k-points, bands at 20 k-points) to 3.8 min (80 atoms, 15 k-points, bands at 17 k-points) on 16 vCPUs (AMD EPYC), summing to 8.7 min.", "r²SCAN single point with band energies, 2 runs (8 atoms, bands at 1 k-point): 7 s (60 k-points) and 9 s (5×5×5 k-mesh) on 4 vCPUs (AMD EPYC).", "HSE06 single point with band energies, 2 runs (8 atoms, 5×5×5 k-mesh): 16 s (bands at 2 k-points) and 34 s (bands at 1 k-point) on 16 vCPUs (AMD EPYC).", "HSE06 single point, 7 runs (cell with vacuum): from 72 s (24 atoms, 4 k-points) to 28 min (48 atoms, 8 k-points) on 16 vCPUs (AMD EPYC), summing to 82 min.", "Together these used 39 vCPU-hours.", "These runs were for 8 cuts of its faces together."]}}